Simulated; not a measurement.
{"formula": "KBe2GaF8", "space_group": "C2/m", "property": "band gap", "method": {"name": "HSE06, without phonons or spin–orbit coupling, but for the values that name the coupling", "program": "dft"}, "notes": ["Coordinates of k are in the reciprocal axes of the conventional cell."], "values": {"band_gap_eV": 8.62, "gap_type": "indirect", "valence_top_at": "zone-boundary point k = (1, 0, 0)", "conduction_bottom_at": "Γ", "least_direct_gap_eV": 8.7, "least_direct_gap_at": "Γ", "band_gap_with_spin_orbit_eV": 8.62}, "structure": {"cell": {"a": 7.966, "b": 5.179, "c": 7.714, "beta": 94.73}, "sites": [["K", "2a", 0, 0, 0], ["Be", "4i", 0.3716, 0, 0.7045], ["Ga", "2c", 0, 0, 0.5], ["F", "4i", 0.2337, 0, 0.5471], ["F", "4i", 0.3119, 0, 0.8804], ["F", "8j", 0.0158, 0.2537, 0.3249]], "relaxed_in": "r²SCAN", "starting_structure": "a calculated one from the Alexandria database"}, "ground_state": {"method": "r²SCAN", "program": "dft", "energy_above_hull_meV_per_atom": 17, "band_gap_eV": 7.16, "magnetic_order": "none"}, "notes_on_the_results": {"notes": ["Spin–orbit coupling doesn't change the gap in r²SCAN on this structure, and so is taken not to change HSE06's."], "on_the_method": {"known_error": "In our tests on 19 halides to which it gave over 6 eV, HSE06 was 2 eV narrower than the measured gap on average."}}, "run_times": {"this_property": ["HSE06 single point with band energies (12 atoms, 36 k-points, bands at 4 k-points): 13 s on 16 vCPUs (Intel Xeon).", "r²SCAN+SOC single point with band energies (12 atoms, 64 k-points, with a search for the band edges over many further k-points): 5 s on 16 vCPUs (AMD EPYC).", "Together these used 4.8 vCPU-minutes.", "Of these, the runs added for a study of the band edges with spin–orbit coupling (methods run: r²SCAN+SOC) used 80 vCPU-seconds.", "A calculation may also rest on runs that weren't added for it."]}}